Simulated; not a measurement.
{"formula": "Cs3SmSb2O6", "space_group": "P-3m1", "property": "band gap", "method": {"name": "HSE06, without phonons or spin–orbit coupling, but for the values that name the coupling", "program": "our DFT code", "known_error": "In our tests on six semiconductors with 4f electrons in the core, HSE06's gap was narrower than the measured one, mostly an edge of absorption, by 0.35 eV on average and by up to 0.6."}, "notes": ["Real 4f levels can lie within the gap, and absorb light below it.", "The remaining notes are on the crystal's structure and ground state.", "Sm is calculated as trivalent, with its 4f electrons held in the core, so their moment and levels are left out. Its PAW file is pslibrary's, regenerated with an added f projector that was set by agreement with VASP.", "Sm's empty 4f level may really lie below the conduction band, and narrow the gap.", "The ground state's values with spin–orbit coupling are our DFT code's without it, plus the changes that VASP finds in r²SCAN, since our DFT code can't add it with our PAW files that hold 4f electrons in the core."], "values": {"band_gap_eV": 3.9, "gap_type": "indirect, but nearly direct", "valence_top_at": "Γ", "conduction_bottom_at": "A", "least_direct_gap_eV": 3.93, "least_direct_gap_at": "Γ", "band_gap_with_spin_orbit_eV": 3.85, "least_direct_gap_with_spin_orbit_eV": 3.88}, "structure": {"cell": {"a": 6.317, "c": 7.914}, "sites": [["Cs", "1a", 0, 0, 0], ["Cs", "2d", "1/3", "2/3", 0.328], ["Sm", "1b", 0, 0, 0.5], ["Sb", "2d", "1/3", "2/3", 0.7842], ["O", "6i", 0.1757, 0.8243, 0.671]], "relaxed_in": "r²SCAN", "starting_structure": "a calculated one from the Alexandria database"}, "ground_state": {"method": "r²SCAN", "program": "our DFT code", "energy_above_hull_meV_per_atom": 0, "band_gap_eV": 3.24, "band_gap_with_spin_orbit_eV": 3.19, "magnetic_order_without_4f_moments": "none"}, "notes_on_the_results": {"notes": ["The gap with spin–orbit coupling is HSE06's, less the 0.05 eV that the coupling takes from the gap in VASP's r²SCAN on this structure. That is only an estimate. The least direct gap with it is estimated in the same way. The coupling can't be added in our DFT code, since our PAW files with 4f electrons in the core are only scalar-relativistic."]}, "run_times": {"this_property": ["Our DFT code, HSE06 single point with band energies (12 atoms, 18 k-points, bands at 4 k-points): 58 s on 16 vCPUs (Intel Xeon)."]}}